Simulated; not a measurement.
{"formula": "Cr3O4", "space_group": "I4_1/amd", "property": "relaxed structure and formation energy", "method": {"name": "r²SCAN+U (U = 1 eV on Cr)", "program": "dft", "known_error": "On oxides and halides with a U in our tests, it missed measured formation enthalpies by 0.03 eV per atom and volumes by 1% on average. Its competing phases and elements may have used any of our builds. Put on one zero, their energies agreed within 0.13 meV per atom in nine of ten, but about one magnetic run in fifty ended in another state."}, "notes": ["A learned potential took the relaxation's first steps, and DFT finished it. No distortion of lower symmetry was looked for, except any that an order of spins or orbitals brings, so the crystal may be unstable against one.", "The hull is built from a list of measured and predicted phases of these elements, in the same method. Most of those were relaxed by a learned potential and then loosely by DFT, which in a few left the potential's cell as it was.", "The energies of the metals with a U, and of O₂, F₂ and Cl₂, each have a shift that is fitted to measured formation enthalpies.", "A label such as Cr1 counts that element's sites, in the structure's order.", "The formation energy is relative to Cr's fitted energy and O₂'s fitted energy.", "In our tests on oxides, the gap in r²SCAN with a U missed measured ones by 0.5 eV on average, and was about as often too wide as too narrow.", "r²SCAN+U can choose the wrong magnetic order, or give one to a crystal that really has none."], "caution": "Some of these results are doubtful; see the notes after them.", "values": {"formation_energy_eV_per_atom": -2.181, "energy_above_hull_meV_per_atom": 81, "band_gap_eV": 1.42, "gap_is_direct": false, "least_direct_gap_eV": 1.61, "density_g_per_cm3": 5.02, "volume_Å3_per_atom": 10.4, "magnetic_order": "antiferromagnetic", "kind_of_order_is_decided_in_this_method": false, "net_moment_μB_per_formula_unit": 0.0, "dimensions_of_bonding": 3, "is_polar": false, "nearest_neighbours_Å": {"Cr–O": 1.99}, "neighbours": {"Cr1": "4 O at 2.02 Å [CrO₄, with angles of 101 and 129°]", "Cr2": "6 O (2 at 1.99 and 4 at 2.01 Å) [CrO₆ octahedron, angles 79 to 101°]", "O": "4 Cr (1 at 1.99, 2 at 2.01 and 1 at 2.02 Å)"}, "shortest_distances_of_other_pairs_Å": {"Cr–Cr": 2.9}, "lowest_mixture_of_other_formulas": [{"formula": "Cr2O3", "space_group": "R-3c", "share_of_atoms": 0.952, "formation_energy_eV_per_atom": -2.375, "structure_is_from": "the Materials Project"}, {"formula": "Cr", "share_of_atoms": 0.048}], "energy_above_that_mixture_meV_per_atom": 81}, "measured": ["Measured on Cr3O4 (phase not stated): formation enthalpy -2.0987 eV/atom (298 K).", "Measured on Cr3O4 (phase not stated): formation enthalpy -1417.5 kJ/mol, or -2.0987 eV/atom (298 K).", "Measured on Cr3O4 (phase not stated): formation enthalpy -1417.5 kJ/mol (298 K)."], "structure": {"origin_choice": 2, "cell": {"a": 6.201, "c": 7.571}, "sites": [["Cr", "4a", 0, 0.75, 0.125], ["Cr", "8d", 0, 0, 0.5], ["O", "16h", 0, 0.0443, 0.2391]], "relaxed_in": "r²SCAN+U (U = 1 eV on Cr)", "before_relaxation": {"source": "a calculated one from the Open Quantum Materials Database", "space_group": "I4_1/amd", "origin_choice": 2, "cell": {"a": 6.223, "c": 7.736}, "sites": [["Cr", "4a", 0, 0.75, 0.125], ["Cr", "8d", 0, 0, 0.5], ["O", "16h", 0, 0.0421, 0.2419]]}}, "notes_on_the_results": {"notes": ["Through its 4 O, Cr1 shares corners with 12 Cr (Cr–O–Cr 107 to 126°). Through its 6 O, Cr2 shares edges with 6 Cr, and corners with 6 Cr (Cr–O–Cr 107 to 126°).", "Another structure of this formula, one built by analogy with a form of Mn₃O₄, in space group Cmcm, lies 41 meV per atom above the crystal.", "The lowest calculated mixture of competing phases rests on the fitted energy of Cr, with which that metal's compounds are usually off by 0.1 eV for each of its atoms, and seldom by over 0.3. Alloys and other metal-rich compounds of Cr are left out in r²SCAN+U, and one of them might lower the mixture.", "The magnetic order is undecided, since the states that were compared may fill their orbitals differently.", "In its magnetic order, a distortion shifts atoms by up to 0.03 Å, which is averaged out in the structure that is given.", "Occupations of the d shells' natural orbitals, out of 1 for each spin, with U = 1 eV on Cr: Cr1, majority 0.98, 0.97 × 2, 0.96, 0.22 and minority 0.15, 0.08, 0.07, 0.05 × 2; Cr2, majority 0.98 × 3, 0.33, 0.31 and minority 0.24 × 2, 0.10, 0.09, 0.08.", "The electrons with a U may settle in several states, and this is the lowest that a search found in this cell.", "The band gap is indirect, from a point near k = (0.1, 0, 0.38) to the zone-boundary point k = (0, 0, 1). The least direct gap lies at the zone-boundary point k = (0, 0, 1). Here k is in the reciprocal axes of the conventional cell."]}, "run_times": {"relaxation_and_ground_state": ["The learned potential PET-OMat, first guess at the structure, which DFT may not use (14 atoms): 9 s on 4 vCPUs (Intel Xeon).", "r²SCAN+U single point, 17 runs (14 atoms, spin-polarised): from 10 s (75 k-points) to 27 s (5×5×5 k-mesh, light settings) on 4 vCPUs (AMD EPYC), summing to 4.7 min.", "r²SCAN+U single point, 4 runs (spin-polarised): from 12 s (28 atoms, 64 k-points, light settings) to 21 s (14 atoms, 7×7×7 k-mesh) on 16 vCPUs (AMD EPYC), summing to 66 s.", "r²SCAN+U search for the lowest filling of the orbitals, 2 runs (14 atoms, 16 k-points, spin-polarised, light settings): 12 to 25 s each on 4 vCPUs (AMD EPYC).", "r²SCAN+U relaxation, 4 runs (spin-polarised, 6 steps): from 12 s (14 atoms, 5×5×5 k-mesh) to 29 s (28 atoms, 36 k-points) on 16 vCPUs (AMD EPYC), summing to 75 s.", "r²SCAN+U single point with band energies, 2 runs (14 atoms, 7×7×7 k-mesh, spin-polarised): 21 s (bands at 72 k-points) and 26 s (bands at 96 k-points) on 16 vCPUs (AMD EPYC).", "Together these used 72 vCPU-minutes."]}}